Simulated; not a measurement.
{"formula": "Tl2PmTbS4", "space_group": "P2/m", "property": "orbital make-up of the electronic states", "method": {"name": "r²SCAN+rVV10, with Löwdin's projections of the states", "program": "our DFT code", "known_error": "In our tests on 61 crystals, our DFT code and VASP agreed within 0.05 eV on a centre and 1 point on a share nine times in ten, but another choice of orbitals often changes a share by 10 to 60% of itself, and typically moves a centre by 0.1 eV, or by 0.3 for an early metal's d and 0.7 for a metal's p."}, "notes": ["Our DFT code projects the states on free atoms' orbitals, made orthogonal by Löwdin's method, and our own script averages over energy, so counts and shares are approximate.", "A shell's centre is the mean energy of the middle 80% of its filled states, over all its element's atoms, and its marks are the means around their 10% and 90% points. Its count includes its share of the bonds, so a formally empty shell has one too.", "Energies are from the valence-band top, and states are counted down to −17 eV. A shell may have gaps between its marks, so its centre is a mean and needn't be a level. Weight in a distant band can pull a mark far out, and the centre too.", "The shares of the highest filled and the lowest empty state are means over any states that are degenerate with them. Those within 0.3 eV can differ, since a flatter band nearby can outweigh that state.", "The rest of the states lies in shells that aren't named, such as most elements' outer s, or in no orbital, as between the atoms. Most metals' empty p shells aren't projected on, so their neighbours' counts and shares take in part of that weight.", "The d shells of Pm and Tb are wide enough to take in part of the neighbours' states, so their weight in the filled states can be too high.", "These states are calculated without spin–orbit coupling, which would split Tl 6p.", "The remaining notes are on the crystal's structure and ground state.", "Pm and Tb are calculated as trivalent, with their 4f electrons held in the core, so those moments and levels are left out. Their PAW files are pslibrary's, regenerated with an added f projector that was set by agreement with VASP.", "The gap in r²SCAN+rVV10 is typically 20 to 30% too narrow, by our tests.", "The ground state's values with spin–orbit coupling are our DFT code's without it, plus the changes that VASP finds in r²SCAN, since our DFT code can't add it with our PAW files that hold 4f electrons in the core."], "values": {"filled_shells": {"Tl 6s": {"electrons_per_atom": 1.9, "centre_eV": -4.55, "lower_mark_eV": -6.1, "upper_mark_eV": -1.3}, "Tl 6p": {"electrons_per_atom": 0.9, "centre_eV": null, "lower_mark_eV": null, "upper_mark_eV": -2.1}, "Pm 5d": {"electrons_per_atom": 1.8, "centre_eV": null, "lower_mark_eV": null, "upper_mark_eV": -1.7}, "Tb 5d": {"electrons_per_atom": 1.8, "centre_eV": null, "lower_mark_eV": null, "upper_mark_eV": -1.7}, "S 3p": {"electrons_per_atom": 4.7, "centre_eV": -2.53, "lower_mark_eV": -4.1, "upper_mark_eV": -1.4}}, "shares_within_0.3_eV_of_the_valence_band_top_percent": {"S 3p": 75, "Tl 6s": 20, "Pm 5d": 1, "Tl 6p": 1, "Tb 5d": 1, "the rest": 2}, "shares_within_0.3_eV_of_the_conduction_band_bottom_percent": {"Pm 5d": 36, "Tb 5d": 27, "Tl 6p": 13, "S 3p": 13, "the rest": 11}, "shares_of_the_highest_filled_state_percent": {"S 3p": 77, "Tl 6s": 21, "the rest": 2}, "shares_of_the_lowest_empty_state_percent": {"Tb 5d": 40, "Pm 5d": 37, "S 3p": 12, "the rest": 11}}, "structure": {"cell": {"a": 7.031, "b": 4.058, "c": 7.806, "beta": 107.46}, "sites": [["Tl", "1a", 0, 0, 0], ["Tl", "1e", 0.5, 0.5, 0], ["Pm", "1f", 0, 0.5, 0.5], ["Tb", "1g", 0.5, 0, 0.5], ["S", "2m", 0.2405, 0, 0.7047], ["S", "2n", 0.2714, 0.5, 0.2978]], "relaxed_in": "r²SCAN+rVV10", "starting_structure": "a calculated one from the Alexandria database"}, "ground_state": {"method": "r²SCAN+rVV10", "program": "our DFT code", "energy_above_hull_meV_per_atom": 2, "magnetic_order_without_4f_moments": "none"}, "notes_on_the_results": {"notes": ["Part of Tl 6p lies far down, among the s bands, which pull its lower mark down to −12.4 eV, and can pull its centre too, which comes out at −4.87 eV, so neither is given as a value.", "Part of Pm 5d lies far down, among the s bands, which pull its lower mark down to −11.8 eV, and can pull its centre too, which comes out at −3.77 eV, so neither is given as a value.", "Part of Tb 5d lies far down, among the s bands, which pull its lower mark down to −12.1 eV, and can pull its centre too, which comes out at −3.85 eV, so neither is given as a value."]}, "run_times": {"this_property": ["Our DFT code, r²SCAN+rVV10 single point with density of states (8 atoms, 96 k-points, 1,008-point k-mesh for the density of states): 30 s on 16 vCPUs (Intel Xeon)."]}}